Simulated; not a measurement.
{"formula": "Ca2C2H", "space_group": "C2/c", "property": "plasma frequency and Fermi velocity", "method": {"name": "r²SCAN", "program": "The DFT code and BoltzTraP2 26.3.1", "known_error": "In our tests on 28 metals, its plasma frequencies missed the measured ones by 13% in the median and were mostly too high, most of all in the magnets Fe and FeSn, at 1.7 and 2.6 times the measured."}, "notes": ["BoltzTraP2 interpolated the bands from 2380 irreducible k-points. The sums over the Fermi surface are at 300 K, without spin–orbit coupling. The plasma frequency is Drude's, unscreened. All electrons are taken to have one mean free path λ, which isn't calculated. Correlations that make electrons heavier are left out."], "structure": {"cell": {"a": 12.66, "b": 4.404, "c": 6.501, "beta": 108.54}, "sites": [["Ca", "8f", 0.1318, 0.1776, 0.0976], ["C", "8f", 0.2219, 0.3586, 0.5223], ["H", "4e", 0, 0.9591, 0.25]], "relaxed_in": "r²SCAN", "starting_structure": "a calculated one, made by putting other elements into a structure from the Materials Project or the Crystallography Open Database and relaxing it with the learned potential PET-OMat"}, "values": {"plasma_frequency_eV": 1.69, "rms_fermi_velocity_1e5_m_per_s": 2.38, "resistivity_times_mean_free_path_1e-16_ohm_m2": 43.6, "lowest_plasma_frequency_eV": 1.53, "highest_plasma_frequency_eV": 1.82, "resistivity_times_mean_free_path_along_best_axis_1e-16_ohm_m2": 40.0, "resistivity_times_mean_free_path_along_worst_axis_1e-16_ohm_m2": 50.7}, "ground_state": {"method": "r²SCAN", "program": "dft", "energy_above_hull_meV_per_atom": 121, "magnetic_order": "none"}, "notes_on_the_results": {"notes": ["The plasma frequency is 1.82 eV along b, 1.72 at 23° from c and 1.53 at 11° from [101], with a root mean square of 1.69. On their own k-mesh, these sums have 0.33 states per eV and atom at the Fermi level.", "The resistivity times λ is 40.0 × 10⁻¹⁶ Ω m² along b, 41.5 at 17° from [10−1] and 50.7 at 20° from [101], with a harmonic mean of 43.6.", "The remaining notes are on the crystal's structure and ground state.", "Another structure of this formula, one from Alexandria in space group Imma, lies 15 meV per atom below the crystal."]}, "run_times": {"this_property": ["r²SCAN single point with band energies, 7 runs (10 atoms, 288 k-points): from 4 s (bands at 121 k-points) to 32 s (bands at 2,380 k-points) on 16 vCPUs, summing to 95 s.", "BoltzTraP2, band interpolation and Boltzmann transport, 4 runs (10 atoms, 3 bands): from 2 s (121 irreducible k-points) to 25 s (2,380 irreducible k-points) on 4 vCPUs (AMD EPYC), summing to 35 s.", "Together these used 28 vCPU-minutes."]}}